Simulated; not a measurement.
{"formula": "Zn3Sn", "space_group": "P-1", "property": "relaxed structure and formation energy", "method": {"name": "r²SCAN", "program": "dft", "known_error": "On alloys and other crystals with few anions or none in our tests, it missed measured formation enthalpies by 0.05 eV per atom and volumes by 1.5% on average. Its competing phases and elements may have used any of our builds. Put on one zero, their energies agreed within 0.13 meV per atom in nine of ten, but about one magnetic run in fifty ended in another state."}, "notes": ["DFT took every step of the relaxation. No distortion of lower symmetry was looked for, except any that an order of spins or orbitals brings, so the crystal may be unstable against one.", "The values with spin–orbit coupling rest on a further run, with no atom moved. All the others leave it out.", "The hull is built from a list of measured and predicted phases of these elements, in the same method. Most of those were relaxed by a learned potential and then loosely by DFT, which in a few left the potential's cell as it was.", "The states at the Fermi level are averaged over about 0.1 eV.", "A label such as Zn1 counts that element's sites, in the structure's order.", "The formation energy is relative to hcp Zn and grey Sn.", "r²SCAN puts grey tin, the reference for Sn, about 0.1 eV per atom too far below white tin, the metal (against the real difference in Mehl et al., arXiv:2010.07168). So a metal's formation energy can be about 0.1 eV too high for each Sn atom, as our fit to measured intermetallics also finds, with a wide scatter. That changes its energy above the hull only where elemental Sn is a competing phase."], "caution": "Some of these results are doubtful; see the notes after them.", "values": {"formation_energy_eV_per_atom": 0.12, "energy_above_hull_meV_per_atom": 120, "cohesive_energy_eV_per_atom": 1.8, "band_gap_eV": 0.0, "states_at_fermi_level_per_eV_per_atom": 0.25, "unenhanced_sommerfeld_coefficient_mJ_per_K2_per_mol_of_atoms": 0.6, "density_g_per_cm3": 7.14, "volume_Å3_per_atom": 18.3, "magnetic_order": "none", "formation_energy_with_spin_orbit_eV_per_atom": 0.121, "band_gap_with_spin_orbit_eV": 0.0, "states_at_fermi_level_with_spin_orbit_per_eV_per_atom": 0.25, "dimensions_of_bonding": 3, "is_polar": false, "nearest_neighbours_Å": {"Zn–Zn": 2.55, "Zn–Sn": 2.72}, "neighbours": {"Zn1": "7 Zn at 2.55 to 2.82 Å and 2 Sn at 2.78 and 2.92 Å", "Zn2": "5 Zn at 2.55 to 2.87 Å and 4 Sn (3 at 2.72 to 3.02 and 1 at 3.40 Å)", "Zn3": "6 Zn at 2.63 to 2.87 Å and 3 Sn (2 at 2.90 and 1 at 2.91 Å)", "Sn": "10 Zn at 2.72 to 3.40 Å"}, "shortest_distances_of_other_pairs_Å": {"Sn–Sn": 3.61}, "lowest_mixture_of_other_formulas": [{"formula": "Zn", "share_of_atoms": 0.75}, {"formula": "Sn", "share_of_atoms": 0.25}], "energy_above_that_mixture_meV_per_atom": 120, "lower_form_from_a_second_start": {"space_group": "P-1", "cell": {"a": 4.494, "b": 4.946, "c": 7.365, "alpha": 111.12, "beta": 95.88, "gamma": 89.31}, "sites": [["Zn", "2i", 0.3252, 0.3671, 0.3454], ["Zn", "2i", 0.161, 0.8901, 0.6213], ["Zn", "2i", 0.1854, 0.4476, 0.731], ["Sn", "2i", 0.2981, 0.7755, 0.1399]]}}, "structure": {"cell": {"a": 4.47, "b": 6.148, "c": 6.324, "alpha": 114.44, "beta": 108.42, "gamma": 93.45}, "sites": [["Zn", "2i", 0.2503, 0.36, 0.3046], ["Zn", "2i", 0.2242, 0.8281, 0.6392], ["Zn", "2i", 0.2883, 0.4345, 0.7714], ["Sn", "2i", 0.212, 0.8438, 0.1807]], "relaxed_in": "r²SCAN", "before_relaxation": {"source": "a calculated one from the Materials Project", "space_group": "P-1", "cell": {"a": 4.524, "b": 5.834, "c": 6.757, "alpha": 114.38, "beta": 104.05, "gamma": 91.73}, "sites": [["Zn", "2i", 0.2407, 0.3645, 0.2315], ["Zn", "2i", 0.2419, 0.8164, 0.6683], ["Zn", "2i", 0.2431, 0.3492, 0.6682], ["Sn", "2i", 0.2183, 0.8405, 0.1823]]}}, "notes_on_the_results": {"notes": ["The crystal's relaxation moved far from the starting structure.", "Started from a learned potential's guess instead, DFT relaxes the crystal into another form, with space group P-1 and 18.98 Å³ per atom, which is 31 meV per atom lower.", "Neighbours in that form: Zn1 has 7 Zn at 2.55 to 2.86 Å and 2 Sn at 2.77 and 2.92 Å. Zn2 has 7 Zn at 2.58 to 2.84 Å and 2 Sn at 2.94 and 2.98 Å. Zn3 has 6 Zn at 2.55 to 2.86 Å and 3 Sn (1 at 2.78, 1 at 2.84 and 1 at 2.85 Å). Sn has 7 Zn at 2.77 to 2.98 Å and 1 Sn at 3.40 Å.", "The other values and the later notes are of the crystal, and not of that form.", "Another structure of this formula, one from the Materials Project in space group P-1 too but with its atoms arranged differently, lies 41 meV per atom below the crystal. That structure has a formation energy of 0.079 eV per atom and 19.3 Å³ per atom, and is listed with 8 atoms in its primitive cell. On its own mesh of k-points, that structure's gap is zero in r²SCAN.", "No lower state came from starting with parallel spins."]}, "run_times": {"relaxation_and_ground_state": ["The learned potential PET-MAD, first guess at the structure, which DFT may not use (8 atoms): 20 s on 4 vCPUs (AMD EPYC).", "r²SCAN single point, 4 runs (8 atoms): from 8 s (240 k-points, light settings) to 22 s (80 k-points, spin-polarised) on 4 vCPUs, summing to 60 s.", "r²SCAN single point, 6 runs (8 atoms): from 5 s (240 k-points, spin-polarised, light settings) to 12 s (640 k-points) on 16 vCPUs, summing to 43 s.", "r²SCAN relaxation, 6 runs (8 atoms): from 6 s (96 k-points, 3 steps) to 43 s (648 k-points, 7 steps) on 16 vCPUs, summing to 2.5 min.", "r²SCAN single point with band energies (8 atoms, 324 k-points, bands at 784 k-points): 12 s on 16 vCPUs (AMD EPYC).", "r²SCAN single point with density of states (8 atoms, 160 k-points, 1,280-point k-mesh for the density of states): 7 s on 16 vCPUs (AMD EPYC).", "r²SCAN+SOC single point with density of states (8 atoms, 160 k-points, 1,280-point k-mesh for the density of states): 77 s on 16 vCPUs (Intel Xeon).", "Together these used 82 vCPU-minutes."]}}